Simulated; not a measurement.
{"formula": "Mg3Si9B36C", "space_group": "R3m", "property": "Seebeck coefficient against doping and temperature", "of": {"carriers": "electrons"}, "method": {"name": "Boltzmann equation at a constant relaxation time, on r²SCAN's bands with spin–orbit coupling", "program": "The DFT code and BoltzTraP2 26.3.1", "known_error": "In our only tests with gaps over 1 eV in r²SCAN, on three oxides and TiCoSb, whose gaps reach 2.2 eV, it fell short of all 14 measured coefficients, typically by a third."}, "notes": ["BoltzTraP2 interpolated the bands from 118 k-points that symmetry leaves distinct, and misses further points near the edges by about 3 meV.", "Each mass is that of one parabolic band with as many electrons and the same conductivity or Seebeck coefficient. Those are of the electrons alone, and count the undoped crystal's own among them.", "The values without an axis are for grains of all orientations side by side.", "While one sign of carrier conducts, the coefficient depends on how the relaxation time changes with energy, and not on its length. The second set of values has scattering in proportion to the density of states, which in doped crystals missed measurements by more, nearly always falling short, and sometimes had the wrong sign.", "The highest power factor is sought among the dopings of 10¹⁷ to 10²¹ per cm³ that give the coefficient the carriers' own sign, and leave the Fermi level within 0.5 eV of the gap.", "Doping only moves the Fermi level in the static crystal's bands, which is crude at 10²¹ per cm³. Phonon drag and polarons are left out, and whether the crystal can be so doped or so heated isn't calculated.", "The remaining notes are on the crystal's structure and ground state.", "The gap in r²SCAN is typically 20 to 30% too narrow, by our tests."], "caution": "Some of these results are doubtful; see the notes after them.", "values": {"net_doping_per_cm3": [1e+18, 1e+19, 1e+20, 1e+21], "seebeck_coefficient_microvolt_per_K": {"300 K": [-483, -288, -117, -30], "600 K": [-578, -380, -194, -63], "900 K": [-628, -440, -248, -96]}, "seebeck_coefficient_with_scattering_by_density_of_states_microvolt_per_K": {"300 K": [-429, -236, -74, -13], "600 K": [-515, -318, -131, -24], "900 K": [-566, -372, -180, -48]}, "seebeck_coefficient_by_axis_microvolt_per_K": {"a": {"300 K": [-483, -288, -116, -30], "600 K": [-576, -379, -192, -64], "900 K": [-627, -438, -246, -96]}, "c": {"300 K": [-484, -289, -118, -29], "600 K": [-580, -383, -196, -63], "900 K": [-630, -442, -250, -96]}}, "conductivity_over_relaxation_time_1e18_per_ohm_m_s": {"300 K": [0.066, 0.65, 6.2, 34], "600 K": [0.057, 0.56, 5.3, 32], "900 K": [0.048, 0.47, 4.4, 31]}, "conductivity_over_relaxation_time_by_axis_1e18_per_ohm_m_s": {"a": {"300 K": [0.059, 0.59, 5.5, 29], "600 K": [0.051, 0.5, 4.7, 28], "900 K": [0.042, 0.42, 3.9, 27]}, "c": {"300 K": [0.079, 0.78, 7.4, 44], "600 K": [0.069, 0.68, 6.4, 41], "900 K": [0.058, 0.57, 5.5, 38]}}, "undoped_seebeck_coefficient_microvolt_per_K": {"600 K": -473, "900 K": -353}, "undoped_seebeck_coefficient_with_scattering_by_density_of_states_microvolt_per_K": {"600 K": -856, "900 K": -585}, "undoped_seebeck_coefficient_by_axis_microvolt_per_K": {"a": {"600 K": -488, "900 K": -360}, "c": {"600 K": -453, "900 K": -342}}, "undoped_conductivity_over_relaxation_time_1e18_per_ohm_m_s": {"600 K": 8.4e-05, "900 K": 0.0072}, "undoped_conductivity_over_relaxation_time_by_axis_1e18_per_ohm_m_s": {"a": {"600 K": 7.5e-05, "900 K": 0.0063}, "c": {"600 K": 0.0001, "900 K": 0.0089}}, "undoped_carriers_of_each_sign_per_cm3": {"600 K": 1100000000000000.0, "900 K": 1.1e+17}, "fermi_level_above_the_conduction_band_bottom_eV": {"300 K": [-0.08, -0.02, 0.07, 0.27], "600 K": [-0.22, -0.1, 0.04, 0.26], "900 K": [-0.39, -0.21, -0.02, 0.25]}, "conductivity_mass_in_electron_masses": {"300 K": [0.43, 0.43, 0.46, 0.83], "600 K": [0.5, 0.5, 0.53, 0.87], "900 K": [0.6, 0.6, 0.63, 0.91]}, "seebeck_mass_in_electron_masses": {"300 K": [0.92, 0.92, 0.94, 0.99], "600 K": [0.96, 0.96, 0.98, 1.1], "900 K": [1.0, 1.0, 1.0, 1.1]}, "highest_power_factor_over_relaxation_time_1e10_W_per_m_K2_s": {"300 K": 8.5, "600 K": 21, "900 K": 33}, "doping_at_that_power_factor_per_cm3": {"300 K": 7e+19, "600 K": 2e+20, "900 K": 3e+20}, "seebeck_coefficient_at_that_power_factor_microvolt_per_K": {"300 K": -136, "600 K": -150, "900 K": -158}, "gap_of_these_bands_eV": 1.22}, "structure": {"cell": {"a": 10.084, "c": 16.382}, "sites": [["Mg", "9b", 0.1653, 0.8347, 0], ["Si", "3a", 0, 0, 0.1011], ["Si", "3a", 0, 0, 0.2445], ["Si", "3a", 0, 0, 0.6257], ["Si", "9b", 0.132, 0.868, 0.2769], ["Si", "9b", 0.2027, 0.7973, 0.7303], ["B", "9b", 0.0969, 0.9031, 0.5676], ["B", "9b", 0.1482, 0.8518, 0.4004], ["B", "9b", 0.1901, 0.8099, 0.6062], ["B", "9b", 0.2474, 0.7526, 0.4404], ["B", "18c", 0.0034, 0.1765, 0.8694], ["B", "18c", 0.0084, 0.3035, 0.5539], ["B", "18c", 0.0438, 0.3714, 0.4519], ["B", "18c", 0.1557, 0.4876, 0.1384], ["C", "3a", 0, 0, 0.7371]], "relaxed_in": "r²SCAN", "starting_structure": "a calculated one from the Materials Project"}, "ground_state": {"method": "r²SCAN", "program": "dft", "energy_above_hull_meV_per_atom": 0, "magnetic_order": "none"}, "notes_on_the_results": {"notes": ["The bands have a gap of 1.22 eV, against a gap of 1.22 eV without spin–orbit coupling.", "Within 0.3 eV of their bottom, the conduction bands have minima at the zone-boundary point k = (0.5, 0, 0.5) (3 valleys) and at Γ (one valley, 0.20 eV higher). Here k is in the reciprocal axes of the conventional cell. Valleys with a barrier of under 15 meV between them count as one.", "The undoped values hang on the gap, and the coefficient above all on the assumption that electrons and holes have the same relaxation time. At 600 K they hold only for a perfect crystal, since a real one's defects can outnumber so few carriers. At 600 K the coefficient can be tens of μV/K off, since the sums count no state over 18 kT from the Fermi level. At 300 K the gap is too wide for the sums to give them."]}, "run_times": {"this_property": ["r²SCAN+SOC single point with band energies, 3 runs (49 atoms, 3×3×3 k-mesh): from 24 s (bands at 16 k-points) to 1.9 min (bands at 39 k-points) on 16 vCPUs, summing to 3.5 min.", "BoltzTraP2, band interpolation and Boltzmann transport (49 atoms, 24 bands, 118 irreducible k-points): 5 s on 4 vCPUs (AMD EPYC).", "BoltzTraP2, band interpolation and search for valleys (49 atoms, 24 bands, 118 irreducible k-points): 3 s on 4 vCPUs (AMD EPYC).", "Together these used 56 vCPU-minutes."]}}